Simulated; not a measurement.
{"conductor": "Mo (bcc)", "boundary": "Σ7 (321)[-111] symmetric tilt boundary", "disorientation_deg": 38.2, "guest": "Cl", "series": ["The resistance that guests add to the Σ7 (321)[-111] symmetric tilt boundary of Mo (bcc)", "The resistance that Cl adds to conductors' grain boundaries"], "method": "Landauer transmission at zero bias between two semi-infinite perfect crystals, from plane-wave PAW DFT in our DFT code, in r²SCAN, PBEsol and LAK (the meta-GGA of Lebeda, Aschebrock and Kümmel), all on one structure. The junction's potential comes from a slab of 60 atoms, with about 15 Å or more of each crystal, k-points that span 38 Å or more, a Gaussian smearing of 0.1 eV and no search for lower electronic states. Each crystal's potential comes from a bulk run of its own. The plane waves fade out smoothly around 450 eV in r²SCAN, 390 eV in PBEsol and 570 eV in LAK. The conductance per area, G, is averaged over the electrons' energies at 300 K, with the atoms at rest, and is summed over 1,364 inequivalent k-points in r²SCAN, which the program refined. With G₁ and G₂ the perfect crystals' ballistic conductances, the specific resistance is 1/G − (1/G₁ + 1/G₂)/2, a formula that takes the arriving electrons' directions to be randomised. 1 fΩ m² is 10⁻¹⁵ Ω m². Those sizes and methods are of the cell with 5.38 guests per nm². The clean boundary has the same cutoffs, in its own repeat.", "structure_found_by": "The clean boundary is flat, ordered and at 0 K. 2,444 trials on interatomic potentials, ranked by the learned potential PET-MAD, proposed its forms. r²SCAN relaxed the best in a periodic bicrystal, whose boundaries are about 13 Å apart, and this is the lowest that ended soundly, or the simplest that ties with it. It was then set between two perfect crystals at r²SCAN's lattice, which were held at the offset of that bicrystal's grains, and r²SCAN relaxed the 20 Å between them again, in a slab with about 7 Å or more of each. At 1.08 guests per nm², a learned potential proposed the guest's sites, r²SCAN relaxed 6 of them, and the lowest sound one was taken. Each denser cell starts from that site in a smaller repeat, with no new search, so it needn't be the lowest form at its coverage, and whether it would form wasn't calculated. Every cell was relaxed as a bicrystal with guests at one of its two boundaries, whose grains could part and slide, and then between perfect crystals as the clean one was. The guests are an ordered array, and not a random one. The dilute guest had no moment over 0.1 μB, so no cell has spin.", "tests": "On 15 ordered grain boundaries in 11 conductors, 25 Å of each crystal in the slab changed the resistance by at most 0.5%. Relaxing a region about 10 Å thicker around each of those boundaries changed its resistance by at most 2%. As a second code, SIESTA with TBtrans repeated 200 of our smaller ordered boundaries in PBEsol, on the same structures and by the same formula. Of those, 95 had a guest, and 183 were drawn at random. It gave no result on 2 more. Our DFT code's whole resistance differed from SIESTA's by a median 1.3%, and by at most 20%. In seven null tests, in which the guest was the host's own atom in a shaken supercell, the resistance came within 1.5% of the clean boundary's, and our margin for a real change is twice that. Without the refined run, what the guests add in the main method moved by a median 0.2% of the clean boundary's resistance, and by at most 3%, in 51 cells of 19 cases. A null test at copper's coherent twin was then 3.6% off, so without that run the margin is 7% at a boundary that reflects under a tenth.", "lab_check": "We found no usable measurement of what a known amount of an impurity adds to a boundary's resistance. On elemental metals' clean boundaries this method missed its lab check, as in earlier studies, since real polycrystals resisted up to several times as much.", "the_dilute_site": {"about": "In r²SCAN, PBEsol and RPBE, on r²SCAN's structures, scaled to each method's lattice, at a fixed length and at 0 K. A negative energy favours the boundary over the guest's lowest site in the bulk. In 20 tests, twice the area moved such an energy by about 0.04 eV on average (3 to 6% of the mean size), and by 0.2 eV at most. The lab check above isn't of these energies.", "sort": "an added atom", "distance_from_the_boundary's_plane_A": 0.51, "segregation_energy_eV": {"r²SCAN": -2.21, "PBEsol": -1.96, "RPBE": -1.86}}, "by_coverage": [{"guests_per_nm2": 1.08, "guests'_spacing_along_their_rows_and_between_those_A": [9.3, 9.9], "doubts": ["Some of these results are doubtful; see the notes after them."], "results": {"r²SCAN": {"specific_resistance_fOhm_m2": 0.821, "conductance_per_fOhm_m2": 0.6024, "perfect_crystal's_ballistic_conductance_per_fOhm_m2": 1.19, "percent_of_channels_reflected": 49.4, "program's_estimate_of_the_k_sum's_error_in_the_conductance_percent": 0.8}, "PBEsol": {"specific_resistance_fOhm_m2": 0.789, "conductance_per_fOhm_m2": 0.625, "perfect_crystal's_ballistic_conductance_per_fOhm_m2": 1.23, "percent_of_channels_reflected": 49.3, "program's_estimate_of_the_k_sum's_error_in_the_conductance_percent": 0.7}, "LAK": {"specific_resistance_fOhm_m2": 0.866, "conductance_per_fOhm_m2": 0.5752, "perfect_crystal's_ballistic_conductance_per_fOhm_m2": 1.15, "percent_of_channels_reflected": 49.8, "program's_estimate_of_the_k_sum's_error_in_the_conductance_percent": 0.8}}, "clean_boundary's_specific_resistance_fOhm_m2": {"r²SCAN": 0.767, "PBEsol": 0.739, "LAK": 0.802}, "added_resistance_fOhm_m2": {"r²SCAN": 0.054, "PBEsol": 0.05, "LAK": 0.064}, "added_as_percent_of_the_clean": {"r²SCAN": 7, "PBEsol": 7, "LAK": 8}, "agreement": "All 3 methods with a value have it raise the resistance, by 7% to 8%.", "in_r²SCAN": {"guest's_neighbours_within_1.25_times_its_shortest_bonds_A": {"Mo": [2.31, 2.33, 2.36, 2.49, 2.5, 2.51]}, "widening_over_the_clean_boundary_A": 0.16, "grains'_slide_from_the_start_A": 0.1, "largest_change_in_a_distance_under_3.5_A_from_the_start_A": 0.05, "guest's_Bader_charge_e": -0.95}, "notes_on_the_results": {"doubts": ["In r²SCAN and PBEsol and LAK this cell or the clean one lacks the second, refined self-consistent run, so their difference is less sure.", "In the transmission's longer slab r²SCAN leaves a force of 0.11 eV/Å on a relaxed atom."]}}, {"guests_per_nm2": 2.69, "guests'_spacing_along_their_rows_and_between_those_A": [5.5, 6.8], "doubts": ["Some of these results are doubtful; see the notes after them."], "results": {"r²SCAN": {"specific_resistance_fOhm_m2": 1.12, "conductance_per_fOhm_m2": 0.51, "perfect_crystal's_ballistic_conductance_per_fOhm_m2": 1.19, "percent_of_channels_reflected": 57.1, "program's_estimate_of_the_k_sum's_error_in_the_conductance_percent": 0.7}, "PBEsol": {"specific_resistance_fOhm_m2": 1.07, "conductance_per_fOhm_m2": 0.5323, "perfect_crystal's_ballistic_conductance_per_fOhm_m2": 1.23, "percent_of_channels_reflected": 56.8, "program's_estimate_of_the_k_sum's_error_in_the_conductance_percent": 0.7}, "LAK": {"specific_resistance_fOhm_m2": 1.19, "conductance_per_fOhm_m2": 0.4856, "perfect_crystal's_ballistic_conductance_per_fOhm_m2": 1.14, "percent_of_channels_reflected": 57.6, "program's_estimate_of_the_k_sum's_error_in_the_conductance_percent": 0.8}}, "clean_boundary's_specific_resistance_fOhm_m2": {"r²SCAN": 0.767, "PBEsol": 0.739, "LAK": 0.802}, "added_resistance_fOhm_m2": {"r²SCAN": 0.354, "PBEsol": 0.328, "LAK": 0.383}, "added_as_percent_of_the_clean": {"r²SCAN": 46, "PBEsol": 44, "LAK": 48}, "agreement": "All 3 methods with a value have it raise the resistance, by 44% to 48%.", "in_r²SCAN": {"guest's_neighbours_within_1.25_times_its_shortest_bonds_A": {"Mo": [2.36, 2.36, 2.4, 2.49, 2.51, 2.53]}, "widening_over_the_clean_boundary_A": 0.37, "grains'_slide_from_the_start_A": 0.16, "largest_change_in_a_distance_under_3.5_A_from_the_start_A": 0.22, "guest's_Bader_charge_e": -0.93}, "notes_on_the_results": {"doubts": ["In r²SCAN and PBEsol and LAK this cell or the clean one lacks the second, refined self-consistent run, so their difference is less sure.", "In the transmission's longer slab r²SCAN leaves a force of 0.11 eV/Å on a relaxed atom."]}}, {"guests_per_nm2": 5.38, "guests'_spacing_along_their_rows_and_between_those_A": [2.7, 6.8], "doubts": ["Some of these results are doubtful; see the notes after them."], "results": {"r²SCAN": {"specific_resistance_fOhm_m2": 1.11, "conductance_per_fOhm_m2": 0.5138, "perfect_crystal's_ballistic_conductance_per_fOhm_m2": 1.19, "percent_of_channels_reflected": 56.9, "program's_estimate_of_the_k_sum's_error_in_the_conductance_percent": 0.7}, "PBEsol": {"specific_resistance_fOhm_m2": 1.03, "conductance_per_fOhm_m2": 0.5417, "perfect_crystal's_ballistic_conductance_per_fOhm_m2": 1.23, "percent_of_channels_reflected": 56.0, "program's_estimate_of_the_k_sum's_error_in_the_conductance_percent": 0.7}, "LAK": {"specific_resistance_fOhm_m2": 1.19, "conductance_per_fOhm_m2": 0.4841, "perfect_crystal's_ballistic_conductance_per_fOhm_m2": 1.15, "percent_of_channels_reflected": 57.8, "program's_estimate_of_the_k_sum's_error_in_the_conductance_percent": 0.7}}, "clean_boundary's_specific_resistance_fOhm_m2": {"r²SCAN": 0.767, "PBEsol": 0.739, "LAK": 0.802}, "added_resistance_fOhm_m2": {"r²SCAN": 0.34, "PBEsol": 0.296, "LAK": 0.391}, "added_as_percent_of_the_clean": {"r²SCAN": 44, "PBEsol": 40, "LAK": 49}, "agreement": "All 3 methods with a value have it raise the resistance, by 40% to 49%.", "in_r²SCAN": {"guest's_neighbours_within_1.25_times_its_shortest_bonds_A": {"Mo": [2.49, 2.49, 2.52, 2.56, 2.6, 3.11], "Cl": [2.73, 2.73]}, "widening_over_the_clean_boundary_A": 0.72, "grains'_slide_from_the_start_A": 0.67, "largest_change_in_a_distance_under_3.5_A_from_the_start_A": 0.79, "guest's_Bader_charge_e": -0.78}, "notes_on_the_results": {"doubts": ["From its start at the searched site the grains slid by 0.7 Å, and neighbours' distances changed by up to 0.8 Å. So the boundary has changed its form, and the added resistance includes that.", "In r²SCAN and PBEsol and LAK this cell or the clean one lacks the second, refined self-consistent run, so their difference is less sure.", "In the transmission's longer slab r²SCAN leaves a force of 0.11 eV/Å on a relaxed atom."]}}], "the_boundary": {"about": "In r²SCAN, for the clean boundary in the periodic bicrystal. A bond joins atoms within 3.8 Å. An atom is disturbed if its neighbours lie, as a root mean square, over a tenth of the shortest bond from their places in either grain.", "lattice_constants_A": [3.151, 3.151, 3.151], "energy_J_m2": 1.988, "excess_volume_A3_per_A2": 0.24, "repeat's_area_A2": 18.6, "the_boundary's_plane_is": "no mirror or glide plane", "disturbed_atoms_per_nm2": 32.3, "net_bonds_missing_per_nm2": 10.8, "shortest_distances_A": {"bicrystal": {"Mo–Mo": 2.5}, "bulk": {"Mo–Mo": 2.73}}}, "structure_at_5.38_guests_per_nm2": {"guest's_place_among_the_atoms_between_counted_from_0": 11, "repeat_in_the_plane_A": [[2.7287, 0.0, 0.0], [-0.9096, 6.8065, 0.0]], "lower_crystal": {"fills_the_heights_below_A": 3.255, "vectors_A": [[2.7287, 0.0, 0.0], [-0.9096, 6.8065, 0.0], [-0.9096, 2.4309, 0.8421]], "atoms_A": [["Mo", -0.022, 4.565, 6.203]]}, "atoms_between_A": [["Mo", 1.797, 4.075, 3.678], ["Mo", 0.883, 6.501, 4.513], ["Mo", 0.876, 2.124, 5.349], ["Mo", -0.028, 4.546, 6.203], ["Mo", -0.034, 0.179, 7.044], ["Mo", 1.813, 2.603, 7.881], ["Mo", 0.877, 5.056, 8.736], ["Mo", 0.888, 0.639, 9.583], ["Mo", -0.013, 3.086, 10.314], ["Mo", 1.763, 5.559, 11.29], ["Mo", 1.793, 1.146, 12.053], ["Cl", 2.118, 3.526, 12.806], ["Mo", -0.09, 6.381, 13.918], ["Mo", 0.755, 3.897, 14.857], ["Mo", 1.685, 1.399, 15.55], ["Mo", 1.672, 5.811, 16.441], ["Mo", -0.121, 3.379, 17.277], ["Mo", 0.787, 0.957, 18.101], ["Mo", 0.778, 5.315, 18.955], ["Mo", 1.683, 2.877, 19.801], ["Mo", 2.593, 0.448, 20.642], ["Mo", -0.133, 4.823, 21.483], ["Mo", 0.78, 2.396, 22.326], ["Mo", 0.79, 6.772, 23.158]], "upper_crystal": {"fills_the_heights_above_A": 23.583, "vectors_A": [[-2.7287, 0.0, 0.0], [0.9096, -6.8065, 0.0], [0.9096, -2.4309, 0.8421]], "atoms_A": [["Mo", 1.695, 2.884, 19.794]]}}, "run_times": ["r²SCAN relaxation between two leads, in our DFT code, 2 runs (39 to 40 atoms): 66 to 124 s each on 16 vCPUs (AMD EPYC, Intel Xeon 6975P-C).", "r²SCAN relaxation of a bicrystal and its third vector, in our DFT code (151 atoms): 20 s on one H100.", "r²SCAN relaxation of a bicrystal and its third vector, in our DFT code (150 atoms): 181 s on 32 vCPUs (AMD EPYC).", "r²SCAN relaxation between two leads, in our DFT code (196 atoms): 30 s on one H100.", "r²SCAN transmission in our DFT code (296 atoms): 488 s on one H100.", "PBEsol transmission in our DFT code (296 atoms): 474 s on one H100.", "LAK transmission in our DFT code (296 atoms): 851 s on one H100.", "r²SCAN transmission in our DFT code, 2 runs (59 to 60 atoms): 1,183 to 2,226 s each on 16 vCPUs (Intel Xeon).", "PBEsol transmission in our DFT code, 2 runs (59 to 60 atoms): 1,551 to 4,215 s each on 16 vCPUs (Intel Xeon).", "LAK transmission in our DFT code, 2 runs (59 to 60 atoms): 2,984 to 3,362 s each on 16 vCPUs (AMD EPYC 9755, Intel Xeon).", "r²SCAN relaxation of a bicrystal and its third vector, in our DFT code, 4 runs (30 to 61 atoms): 48 to 214 s each on 16 vCPUs (AMD EPYC).", "r²SCAN relaxation between two leads, in our DFT code (79 atoms): 143 s on 32 vCPUs (Intel Xeon).", "r²SCAN transmission in our DFT code (119 atoms): 1,841 s on 32 vCPUs (Intel Xeon).", "PBEsol transmission in our DFT code (119 atoms): 1,903 s on 32 vCPUs (Intel Xeon).", "LAK transmission in our DFT code (119 atoms): 1,845 s on 32 vCPUs (AMD EPYC)."]}